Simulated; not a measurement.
{"material": "amorphous SiO₂/largely crystalline HfO₂ with an oxide layer of Ca", "family": "dipole layers between amorphous silica and largely crystalline hafnia", "design": {"dopant": "Ca", "codopant": null, "share": 50}, "added_cations_1e14_per_cm2": {"Ca": 7.26}, "method": "Learned potentials made this structure. NEP89 quenched the two films, and PET-MAD relaxed them, and then, with every mass set to 25 u, melted the middle of the stack at 5000 K, held it at 3200 K for 4.5 ps, cooled it to 1400 K in 9 ps and then to 100 K, and relaxed it. r²SCAN at 500 eV (PAW, Γ point, dipole correction) then relaxed it for up to 12 steps, towards 0.12 eV/Å. Atoms tagged 0 stayed where the potentials put them, and those tagged 2 moved as one body. The undoped stacks' and crystalline oxides' values were calculated beforehand in the DFT code, with the same PAW files. A threshold shift is the vacuum step of a blank, which is the same stack with a layer of HfO₂, less this stack's.", "check_against_measurements": "This method missed its check: for six elements, differences between mean shifts were 0.32 V off, where 0.25 was allowed and predicting no change gives 0.44. That supports a large change's direction, and not its size. The other quantities are unchecked. No measured shift was compared for Ca.", "limits": "There is no silicon channel, gate metal or fixed charge, and the layer was put at the interface by hand. The potentials have no explicit long-range electrostatics. PET-MAD's energies favour large dipoles more than r²SCAN's do, so it probably exaggerates differences between layers. The slab's free faces can set its gap. The melt's height is fixed by an assumed volume for each oxide, which the added thickness mostly repeats.", "note": "This is one small glass. Its step scatters from glass to glass by 0.6 to 1.2 V, depending on the layer, so only the mean of many is a prediction. A state's shares are as the DFT code divides it among the atoms, and another division would give other shares.", "zero_of_the_shifts": "The blank only adds HfO₂ to HfO₂, which should shift nothing, yet its vacuum step lies 0.26 ± 0.05 V from that of the stack with no layer, for an unknown cause. So the zero of these shifts is unsure by about that much, and those from the blank were mostly more negative than the measured ones.", "threshold_shift_of_all_cells_V": {"mean": -0.842, "standard_error": 0.079, "cells": 128, "mean_from_the_stack_with_no_layer": -0.578}, "r2SCAN": {"vacuum_step_hafnia_less_silica_eV": -0.323, "slab_gap_eV": 4.37, "highest_filled_state_shares": {"O": 0.95, "Si": 0.0, "Hf": 0.05, "Ca": 0.0}, "lowest_empty_state_shares": {"O": 0.54, "Si": 0.07, "Hf": 0.31, "Ca": 0.08}, "threshold_shift_V": -1.354, "largest_force_left_eV_per_angstrom": 0.078, "dopants": {"Ca": {"effective_coordination_number": 4.75, "oxygen_bond_angstrom": 2.357, "share_of_its_oxygens_on_Si": 0.52, "share_of_its_oxygens_on_Hf": 0.55}}, "Si_O_Si_bridges": 41, "oxygens_on_one_Si": 14, "O_O_bonds": 0}, "structure_from_the_learned_potentials": {"cell_angstrom": [10.5, 10.5, 28.0], "elements": "O O O O Si O O Si Si Si O O Si O O O O Si Si O O O O O Si Si O Si O O O O O Si Si Si O Si Si Si Si O O O O O O Si O O O O O O O O O O Si Si Si O O Si O O Si O O O Si O O O Hf O O Hf O O O Hf O O Hf O Hf Hf O O O O Hf Hf Hf O O O Hf Hf O O O O O O O Hf Hf Hf Hf O O Hf Hf O O O O Hf O O Hf Hf O Hf O Hf O O O Hf O O O O O O Hf O O O O O O O Ca Ca Ca Ca Ca O Ca O Ca O O O Ca O", "tags": "0100101111100111011011101001101010000000011100100110101000010000011011102121121212222122211211122112222222111111122211111211211212121212222212111111111111111111", "positions_angstrom": [[6.782, 2.084, 7.246], [7.162, 6.63, 10.376], [2.41, 1.189, 8.043], [6.141, 0.869, 5.006], [9.585, 8.808, 11.851], [6.708, 7.78, 6.275], [5.949, 9.581, 15.63], [0.01, 1.03, 11.181], [9.937, 4.779, 9.433], [4.729, 8.46, 15.448], [2.597, 3.46, 11.95], [4.824, 8.987, 5.127], [7.979, 6.825, 6.693], [5.902, 10.148, 11.879], [4.348, 6.189, 9.701], [0.812, 4.41, 10.323], [10.348, 5.186, 7.928], [2.538, 0.318, 9.444], [8.433, 7.292, 9.659], [9.706, 1.882, 7.649], [1.458, 0.826, 10.502], [4.568, 7.499, 16.763], [9.703, 6.294, 10.092], [5.014, 4.557, 7.443], [5.285, 0.746, 10.927], [10.426, 5.354, 6.313], [1.465, 5.712, 5.861], [1.0, 3.769, 11.85], [2.166, 9.246, 9.073], [2.702, 5.34, 8.139], [8.725, 3.827, 9.549], [10.083, 3.88, 5.756], [0.134, 2.399, 12.004], [9.359, 0.531, 8.483], [7.016, 2.098, 5.633], [4.957, 0.007, 5.734], [5.346, 5.989, 5.185], [6.513, 0.741, 8.103], [1.21, 9.049, 7.767], [5.143, 7.518, 5.794], [9.977, 2.309, 6.102], [4.942, 2.156, 11.72], [10.033, 10.334, 12.16], [0.512, 4.766, 12.991], [9.336, 6.486, 5.817], [7.905, 10.429, 8.122], [3.938, 0.229, 10.169], [2.366, 6.455, 7.012], [0.948, 1.643, 5.767], [9.562, 1.628, 19.409], [6.192, 1.199, 9.623], [7.331, 5.355, 6.882], [7.99, 3.969, 12.392], [8.602, 1.874, 5.293], [4.194, 3.628, 9.787], [1.222, 7.476, 7.557], [6.362, 3.542, 5.233], [3.753, 7.246, 6.658], [2.174, 0.802, 6.447], [4.138, 3.566, 11.469], [5.979, 4.816, 6.163], [10.334, 9.829, 8.042], [5.356, 10.391, 7.332], [4.13, 4.898, 8.76], [1.809, 9.721, 6.419], [0.46, 7.905, 11.783], [2.176, 10.141, 14.627], [3.577, 0.885, 5.627], [9.421, 1.008, 10.005], [4.972, 4.76, 12.15], [1.62, 7.854, 12.991], [8.545, 7.534, 8.012], [7.782, 5.653, 21.167], [8.427, 1.241, 14.152], [2.531, 6.772, 21.464], [7.093, 4.21, 17.688], [8.663, 8.214, 13.024], [9.533, 1.52, 21.465], [9.574, 6.651, 19.36], [7.78, 8.179, 20.975], [3.052, 9.62, 18.721], [4.281, 4.188, 22.564], [4.272, 2.931, 20.981], [6.031, 8.144, 22.927], [2.53, 1.523, 21.465], [8.736, 9.689, 15.942], [6.033, 6.77, 21.459], [4.28, 9.437, 22.562], [2.534, 5.338, 22.994], [5.846, 2.872, 14.542], [2.11, 9.394, 13.181], [0.778, 8.178, 20.978], [7.858, 7.555, 18.84], [7.784, 3.15, 14.104], [4.084, 2.304, 15.249], [6.034, 5.336, 22.987], [0.779, 2.929, 20.983], [0.664, 10.045, 15.296], [7.843, 2.735, 18.806], [6.032, 1.521, 21.464], [9.532, 2.893, 22.935], [2.528, 8.145, 22.933], [6.031, 0.085, 22.99], [2.532, 0.087, 22.991], [4.28, 0.406, 21.172], [7.78, 2.928, 20.98], [5.989, 7.001, 19.311], [8.586, 4.985, 16.644], [9.652, 1.097, 15.793], [4.225, 0.784, 18.782], [7.091, 10.226, 17.227], [2.566, 6.863, 19.248], [6.121, 1.608, 19.292], [0.781, 9.434, 22.562], [7.782, 9.433, 22.56], [9.532, 0.083, 22.992], [10.494, 5.975, 16.458], [2.625, 1.182, 14.451], [5.538, 9.644, 18.399], [10.131, 8.09, 15.918], [7.643, 5.134, 14.847], [7.782, 0.404, 21.173], [0.719, 2.812, 18.733], [4.227, 7.99, 18.702], [9.53, 8.142, 22.93], [0.835, 6.246, 18.399], [2.392, 1.595, 19.343], [7.783, 4.187, 22.56], [8.019, 1.493, 17.097], [9.53, 5.336, 22.989], [9.52, 3.975, 18.32], [0.782, 4.185, 22.566], [4.377, 1.569, 17.017], [6.03, 2.896, 22.932], [9.442, 3.308, 15.467], [0.782, 0.402, 21.172], [0.783, 5.651, 21.173], [2.53, 2.895, 22.937], [9.533, 6.77, 21.46], [4.273, 8.181, 20.978], [0.547, 1.581, 17.171], [4.28, 5.655, 21.172], [3.366, 4.074, 15.26], [1.607, 4.45, 18.053], [5.097, 7.581, 14.131], [0.644, 8.19, 17.548], [0.841, 10.002, 18.933], [1.169, 4.512, 15.196], [5.023, 7.127, 11.652], [6.875, 4.214, 10.513], [1.896, 6.687, 10.198], [3.328, 9.326, 15.433], [7.196, 9.838, 13.694], [8.312, 9.395, 18.522], [5.22, 5.313, 14.615], [8.282, 7.074, 16.908], [8.89, 8.695, 10.38], [0.819, 7.375, 14.34], [9.029, 5.901, 12.807], [2.751, 6.993, 12.248]]}, "structure_after_r2SCAN": {"cell_angstrom": [10.5, 10.5, 28.0], "elements": "O O O O Si O O Si Si Si O O Si O O O O Si Si O O O O O Si Si O Si O O O O O Si Si Si O Si Si Si Si O O O O O O Si O O O O O O O O O O Si Si Si O O Si O O Si O O O Si O O O Hf O O Hf O O O Hf O O Hf O Hf Hf O O O O Hf Hf Hf O O O Hf Hf O O O O O O O Hf Hf Hf Hf O O Hf Hf O O O O Hf O O Hf Hf O Hf O Hf O O O Hf O O O O O O Hf O O O O O O O Ca Ca Ca Ca Ca O Ca O Ca O O O Ca O", "tags": "0100101111100111011011101001101010000000011100100110101000010000011011102121121212222122211211122112222222111111122211111211211212121212222212111111111111111111", "positions_angstrom": [[6.782, 2.084, 7.246], [7.116, 6.73, 10.301], [2.41, 1.189, 8.043], [6.141, 0.869, 5.006], [9.714, 8.804, 11.738], [6.708, 7.78, 6.275], [6.213, 9.564, 15.422], [0.061, 1.056, 11.158], [9.918, 4.769, 9.432], [4.996, 8.456, 15.226], [2.653, 3.458, 11.891], [4.824, 8.987, 5.127], [7.979, 6.825, 6.693], [5.976, 10.152, 11.846], [4.369, 6.194, 9.668], [0.789, 4.416, 10.336], [10.348, 5.186, 7.928], [2.571, 0.314, 9.436], [8.438, 7.319, 9.644], [9.706, 1.882, 7.649], [1.502, 0.871, 10.472], [4.866, 7.451, 16.514], [9.654, 6.273, 10.1], [5.014, 4.557, 7.443], [5.306, 0.734, 10.915], [10.426, 5.354, 6.313], [1.465, 5.712, 5.861], [1.063, 3.778, 11.856], [2.182, 9.251, 9.056], [2.702, 5.34, 8.139], [8.706, 3.812, 9.447], [10.083, 3.88, 5.756], [0.189, 2.405, 12.01], [9.359, 0.531, 8.483], [7.016, 2.098, 5.633], [4.957, 0.007, 5.734], [5.346, 5.989, 5.185], [6.513, 0.741, 8.103], [1.21, 9.049, 7.767], [5.143, 7.518, 5.794], [9.977, 2.309, 6.102], [4.934, 2.122, 11.716], [10.13, 10.323, 12.108], [0.676, 4.748, 13.047], [9.336, 6.486, 5.817], [7.905, 10.429, 8.122], [3.969, 0.186, 10.156], [2.366, 6.455, 7.012], [0.948, 1.643, 5.767], [9.986, 1.591, 19.114], [6.19, 1.209, 9.609], [7.331, 5.355, 6.882], [8.2, 4.115, 12.221], [8.602, 1.874, 5.293], [4.215, 3.619, 9.759], [1.222, 7.476, 7.557], [6.362, 3.542, 5.233], [3.753, 7.246, 6.658], [2.174, 0.802, 6.447], [4.194, 3.558, 11.438], [5.979, 4.816, 6.163], [10.334, 9.829, 8.042], [5.356, 10.391, 7.332], [4.13, 4.898, 8.76], [1.809, 9.721, 6.419], [0.614, 7.958, 11.595], [2.435, 10.164, 14.455], [3.577, 0.885, 5.627], [9.446, 1.024, 10.003], [5.066, 4.74, 12.078], [1.766, 7.928, 12.82], [8.545, 7.534, 8.012], [8.167, 5.64, 20.903], [8.715, 1.314, 13.938], [2.915, 6.759, 21.2], [7.42, 4.232, 17.522], [8.812, 8.196, 12.907], [9.917, 1.507, 21.201], [9.906, 6.674, 19.102], [8.164, 8.166, 20.711], [3.429, 9.582, 18.486], [4.665, 4.175, 22.3], [4.657, 2.918, 20.717], [6.415, 8.131, 22.663], [2.914, 1.51, 21.201], [8.982, 9.751, 15.68], [6.417, 6.757, 21.195], [4.664, 9.424, 22.298], [2.918, 5.325, 22.73], [6.161, 2.86, 14.337], [2.286, 9.455, 12.995], [1.162, 8.165, 20.714], [8.2, 7.612, 18.61], [8.057, 3.225, 13.903], [4.435, 2.246, 15.045], [6.418, 5.323, 22.723], [1.163, 2.916, 20.719], [0.956, 10.094, 15.187], [8.219, 2.746, 18.57], [6.416, 1.508, 21.2], [9.916, 2.88, 22.671], [2.913, 8.132, 22.669], [6.415, 0.072, 22.726], [2.916, 0.074, 22.727], [4.665, 0.393, 20.908], [8.165, 2.916, 20.716], [6.361, 6.97, 19.056], [8.895, 5.01, 16.456], [9.923, 1.161, 15.552], [4.603, 0.734, 18.548], [7.376, 10.281, 17.002], [2.924, 6.847, 19.001], [6.519, 1.551, 19.028], [1.165, 9.421, 22.298], [8.166, 9.42, 22.296], [9.916, 0.07, 22.728], [10.804, 5.972, 16.254], [2.927, 1.185, 14.264], [5.907, 9.578, 18.202], [10.369, 8.137, 15.759], [7.872, 5.178, 14.704], [8.166, 0.391, 20.909], [1.103, 2.809, 18.451], [4.592, 7.938, 18.469], [9.914, 8.129, 22.666], [1.167, 6.26, 18.16], [2.758, 1.569, 19.045], [8.167, 4.174, 22.296], [8.357, 1.527, 16.874], [9.914, 5.323, 22.725], [9.878, 3.99, 18.116], [1.166, 4.172, 22.303], [4.874, 1.414, 16.749], [6.414, 2.883, 22.668], [9.649, 3.362, 15.286], [1.166, 0.389, 20.908], [1.167, 5.638, 20.91], [2.914, 2.882, 22.673], [9.917, 6.757, 21.196], [4.657, 8.168, 20.714], [0.957, 1.935, 16.673], [4.664, 5.642, 20.908], [3.712, 3.989, 15.197], [1.962, 4.47, 17.793], [5.327, 7.56, 13.923], [0.97, 8.192, 17.345], [1.242, 9.914, 18.775], [1.46, 4.197, 15.304], [5.132, 7.177, 11.6], [6.915, 4.356, 10.467], [1.972, 6.654, 10.137], [3.58, 9.291, 15.211], [7.46, 9.912, 13.529], [8.652, 9.441, 18.24], [5.473, 5.355, 14.628], [8.596, 7.124, 16.67], [8.958, 8.723, 10.305], [0.915, 7.489, 14.13], [9.281, 5.963, 12.856], [2.873, 7.015, 12.126]]}, "run_times": ["melt and quench of 2 cells with the learned potential PET-MAD, 64 runs (160 atoms): 2,224 to 5,007 s each on 4 vCPUs (AMD EPYC, Intel Xeon).", "r²SCAN relaxation, 128 runs (160 atoms): 94 to 841 s each on 16 vCPUs (AMD EPYC, Intel Xeon).", "HSE06 single point, 4 runs (160 atoms): 440 to 697 s each on 16 vCPUs (AMD EPYC, Intel Xeon)."]}